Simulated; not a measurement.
{"formula": "Sc3Zr3MnAs2", "space_group": "P-62m", "property": "orbital make-up of the electronic states", "method": {"name": "r²SCAN, with Löwdin's projections of the states", "program": "our DFT code", "known_error": "In our tests on 61 crystals, our DFT code and VASP agreed within 0.05 eV on a centre and 1 point on a share nine times in ten, but another choice of orbitals often changes a share by 10 to 60% of itself, and typically moves a centre by 0.1 eV, or by 0.3 for an early metal's d and 0.7 for a metal's p."}, "notes": ["Our DFT code projects the states on free atoms' orbitals, made orthogonal by Löwdin's method, and our own script averages over energy, so counts and shares are approximate.", "A shell's centre is the mean energy of the middle 80% of its filled states, over all its element's atoms, and its marks are the means around their 10% and 90% points. Its count includes its share of the bonds, so a formally empty shell has one too.", "Energies are from the Fermi level, and states are counted down to −12 eV, or −17 for Sc 3d, Zr 4d, As 4s and As 4p. A shell may have gaps between its marks, so its centre is a mean and needn't be a level. Weight in a distant band can pull a mark far out, and the centre too.", "Densities of states are of both spins, and are converged to about 5%, except beside narrow peaks and in dips. Those at the Fermi level are averaged over about 0.1 eV, so beside a steep edge they take in its tail.", "The rest of the states lies in shells that aren't named, such as most elements' outer s, or in no orbital, as between the atoms. Most metals' empty p shells aren't projected on, so their neighbours' counts and shares take in part of that weight.", "The d shell of Sc is wide enough to take in part of the neighbours' states, so its weight in the filled states and at the Fermi level can be too high.", "The remaining notes are on the crystal's structure and ground state.", "r²SCAN can give a metal moments that are too large, or that the real one lacks, and can choose the wrong order."], "values": {"filled_shells": {"Sc 3d": {"electrons_per_atom": 1.9, "centre_eV": -1.46, "lower_mark_eV": -3.9, "upper_mark_eV": -0.2}, "Zr 4d": {"electrons_per_atom": 3.2, "centre_eV": -1.65, "lower_mark_eV": -4.8, "upper_mark_eV": -0.2}, "Mn 3d": {"electrons_per_atom": 5.7, "centre_eV": -2.48, "lower_mark_eV": -3.0, "upper_mark_eV": -0.8}, "As 4s": {"electrons_per_atom": 1.5, "centre_eV": -11.6, "lower_mark_eV": -12.0, "upper_mark_eV": -10.2}, "As 4p": {"electrons_per_atom": 3.9, "centre_eV": -3.74, "lower_mark_eV": -5.0, "upper_mark_eV": -2.0}}, "states_at_the_fermi_level_per_eV_per_atom": 0.62, "mean_states_per_eV_per_atom_in_ranges_from_the_fermi_level": {"−1.5 to 0 eV": 0.91, "−0.3 to 0 eV": 0.9, "0 to 0.3 eV": 0.5, "0 to 1.5 eV": 0.74}, "shares_at_the_fermi_level_percent": {"Zr 4d": 55, "Sc 3d": 26, "Mn 3d": 7, "As 4p": 2, "the rest": 9}, "states_at_the_fermi_level_per_eV_per_atom_of_its_element": {"Sc 3d": 0.49, "Zr 4d": 1.02, "Mn 3d": 0.38, "As 4s": 0.004, "As 4p": 0.06}}, "structure": {"cell": {"a": 7.375, "c": 3.773}, "sites": [["Sc", "3f", 0.2513, 0, 0], ["Zr", "3g", 0.5935, 0, 0.5], ["Mn", "1b", 0, 0, 0.5], ["As", "2c", "1/3", "2/3", 0]], "relaxed_in": "r²SCAN", "starting_structure": "a calculated one from the Open Quantum Materials Database"}, "ground_state": {"method": "r²SCAN", "program": "our DFT code", "energy_above_hull_meV_per_atom": 74, "magnetic_order": "ferromagnetic"}, "notes_on_the_results": {"notes": ["Within 1.5 eV of the Fermi level the density of states, per eV and atom and averaged over about 0.1 eV, is highest (1.27) at −0.35 eV. It stays above half of that from −0.93 to −0.03 eV. Within 1.5 eV of the Fermi level it is lowest (0.44) at +0.25 eV."]}, "run_times": {"this_property": ["Our DFT code, r²SCAN single point with density of states (9 atoms, 360 k-points, 2,057-point k-mesh for the density of states, spin-polarised): 85 s on 16 vCPUs (Intel Xeon)."]}}